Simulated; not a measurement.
{"formula": "MgB12C2", "space_group": "Imma", "property": "lattice thermal conductivity", "of": {"temperature_K": 300}, "method": {"name": "the phonons' Boltzmann equation with three-phonon, four-phonon and isotope scattering, and wave-like tunnelling between branches, on forces from r²SCAN", "program": "The DFT code, phono3py 4.13 and FourPhonon 1.3, with our own scripts for the force constants", "known_error": "In our test of r²SCAN near 300 K on 44 crystals that are bonded in three dimensions, it lay typically 13% above single crystals' measured values and 50% above polycrystals', and one in ten was off by a factor of 2."}, "notes": ["The crystal is taken as perfectly ordered, and any mixing of its elements on one kind of site, as in a solid solution, would usually lower the conductivity, and greatly if their masses differ widely.", "The conductivity is a mean over directions, for the perfect lattice as it is at 0 K, whether or not that survives to this temperature.", "The force constants were fitted to the forces in 48 randomly displaced supercells, with Born charges found by perturbation theory with r²SCAN.", "The strongest bonds set the cubic forces' share, which says little of a loosely held atom.", "The carriers' medians are weighted by the heat that each mode carries, and that of the free path needn't be the product of the other two. These medians follow whichever modes still carry the heat, so more scattering can raise them.", "Branches are counted from the lowest at each wavevector.", "The phonons' mesh has 210 wavevectors, and a listed mode's share of the heat is that of all its equivalent wavevectors together. The modes nearest Γ also stand for the longer waves that the mesh misses, so their shares, and those of the lowest frequencies, depend on the mesh.", "Tunnelling between branches is in the conductivity, and is left out of the shares of the heat and of the medians.", "The grains' walls are taken to scatter every phonon. The values by axis within one grain have the bulk crystal's tunnelling.", "Wavevectors q are in the reciprocal axes of the conventional cell. After ≡ comes the shortest equivalent one.", "The remaining notes are on the crystal's structure and ground state.", "The gap in r²SCAN is typically 20 to 30% too narrow, by our tests."], "values": {"conductivity_W_per_m_K": 39, "conductivity_by_axis_W_per_m_K": {"a": 45, "b": 25, "c": 47}, "isotopically_pure_conductivity_W_per_m_K": 45, "conductivity_in_100_nm_grains_W_per_m_K": 18, "conductivity_by_axis_within_one_100_nm_grain_W_per_m_K": {"a": 21, "b": 12, "c": 21}, "frequency_below_which_heat_is_carried_in_100_nm_grains_cm-1": {"50%": 280, "90%": 520}, "percent_of_heat_by_the_lowest_three_branches_in_100_nm_grains": 31, "lattice_thermal_diffusivity_mm2_per_s": 16, "isochoric_heat_capacity_MJ_per_m3_K": 2.48, "heat_carriers": {"median_free_path_nm": 110, "median_speed_km_per_s": 7.9, "median_lifetime_ps": 16, "percent_of_heat_capacity_that_carries_half_the_heat": 0.64}, "frequency_below_which_heat_is_carried_cm-1": {"50%": 158, "90%": 419}, "percent_of_heat_by_frequency_cm-1": {"0 to 100": 17, "100 to 200": 46, "200 to 300": 13, "300 to 400": 13, "400 to 500": 6, "500 to 600": 3, "over 600": 3}, "percent_of_heat_by_branch": {"1": 12, "2": 28, "3": 15, "4": 9, "5": 3, "6": 2, "7 to 90": 30}, "modes_that_carry_the_most_heat": [{"branch": 3, "at": "q = (0, 0, 1/5)", "equivalent_wavevectors": 2, "frequency_cm-1": 121, "speed_km_per_s": 14, "lifetime_ps": 53, "percent_of_heat": 7.3}, {"branch": 3, "at": "q = (1/7, 0, 0)", "equivalent_wavevectors": 2, "frequency_cm-1": 117, "speed_km_per_s": 13, "lifetime_ps": 48, "percent_of_heat": 5.6}, {"branch": 2, "at": "q = (1/7, 0, 0)", "equivalent_wavevectors": 2, "frequency_cm-1": 86, "speed_km_per_s": 9.8, "lifetime_ps": 72, "percent_of_heat": 5.1}, {"branch": 2, "at": "q = (0, 0, 1/5)", "equivalent_wavevectors": 2, "frequency_cm-1": 84, "speed_km_per_s": 9.1, "lifetime_ps": 77, "percent_of_heat": 4.7}, {"branch": 4, "at": "q = (0, 1/3, 0)", "equivalent_wavevectors": 2, "frequency_cm-1": 159, "speed_km_per_s": 13, "lifetime_ps": 23, "percent_of_heat": 4.2}, {"branch": 2, "at": "q = (0, 1/3, 1/5)", "equivalent_wavevectors": 4, "frequency_cm-1": 132, "speed_km_per_s": 8.7, "lifetime_ps": 33, "percent_of_heat": 4.0}, {"branch": 1, "at": "q = (1/7, 1/3, 0)", "equivalent_wavevectors": 4, "frequency_cm-1": 123, "speed_km_per_s": 8.3, "lifetime_ps": 34, "percent_of_heat": 3.8}, {"branch": 2, "at": "q = (1/7, 0, 1/5)", "equivalent_wavevectors": 4, "frequency_cm-1": 105, "speed_km_per_s": 7.8, "lifetime_ps": 44, "percent_of_heat": 3.6}], "heat_capacity_weighted_anharmonic_linewidth_percent_of_frequency": 0.31, "cubic_forces_at_classical_thermal_displacements_percent_of_harmonic": 11, "four_phonon_percent_of_heat_carrying_phonons_scattering": 8, "tunnelling_percent_of_conductivity": 2}, "structure": {"cell": {"a": 5.603, "b": 9.802, "c": 7.916}, "sites": [["Mg", "4e", 0, 0.25, 0.1379], ["B", "8h", 0, 0.0936, 0.6814], ["B", "8h", 0, 0.1671, 0.4794], ["B", "16j", 0.1615, 0.0641, 0.3396], ["B", "16j", 0.2396, 0.085, 0.948], ["C", "8h", 0, 0.1619, 0.871]], "relaxed_in": "r²SCAN", "starting_structure": "a calculated one from the Materials Project"}, "ground_state": {"method": "r²SCAN", "program": "dft", "energy_above_hull_meV_per_atom": 0, "magnetic_order": "none"}, "notes_on_the_results": {"notes": ["The conductivity would be 12% higher without four-phonon scattering, and unchanged in the relaxation-time approximation.", "Our own correction for the longest sound waves, which phono3py's mesh samples poorly, gives 19% of the conductivity.", "Tunnelling isn't calculated again for the mean values without four-phonon scattering, with one isotope of each element and in grains, but is held at 0.61 W/(m K).", "By the fitted force constants, the lowest optical mode at Γ is 146 cm⁻¹, moving the atoms mostly along a, with 86% of its kinetic energy on Mg and 11% on B; and the lowest mode of the waves that double the cell, at the zone-boundary point q = (0, 0, 1) ≡ (0, 1, 0), is 130 cm⁻¹, moving the atoms mostly along a, with 99% of its kinetic energy on Mg.", "A separate calculation of its harmonic spectrum, by frozen waves, found no imaginary mode at its own wavevectors."]}, "run_times": {"this_property": ["Drawing of randomly displaced supercells: 3 s on 4 vCPUs (AMD EPYC).", "r²SCAN single point, 52 runs: from 8 s (90 atoms, 12 k-points) to 35 s (150 atoms, 18 k-points) on 16 vCPUs (AMD EPYC), summing to 13 min.", "r²SCAN DFPT permittivity and Born charges with their ground state (30 atoms, 75 k-points, further k-points of its own for the field's response): 19 s on 16 vCPUs (AMD EPYC).", "phono3py and FourPhonon, phonon Boltzmann transport with three-phonon scattering and randomly sampled four-phonon processes, after a fit of force constants to given forces (30 atoms, 210 three-phonon q-points): 5.8 min on 16 vCPUs (AMD EPYC).", "Together these used 5.1 vCPU-hours."]}}